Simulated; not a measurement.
{"material": "amorphous SiO₂/largely crystalline HfO₂ with an oxide layer of 75% B and 25% Tm", "family": "dipole layers between amorphous silica and largely crystalline hafnia", "design": {"dopant": "Tm", "codopant": "B", "share": 75}, "added_cations_1e14_per_cm2": {"B": 5.44, "Tm": 1.81}, "method": "Learned potentials made this structure. NEP89 quenched the two films, and PET-MAD relaxed them, and then, with every mass set to 25 u, melted the middle of the stack at 5000 K, held it at 3200 K for 4.5 ps, cooled it to 1400 K in 9 ps and then to 100 K, and relaxed it. r²SCAN in our DFT code at 500 eV (PAW, Γ point, dipole correction) then relaxed it for up to 12 steps, towards 0.12 eV/Å. Atoms tagged 0 stayed where the potentials put them, and those tagged 2 moved as one body. The undoped stacks' and crystalline oxides' values were calculated beforehand in our DFT code, with the same PAW files. A threshold shift is the vacuum step of a blank, which is the same stack with a layer of HfO₂, less this stack's. The learned potential is poor for open 4f shells, so it melted Lu in place of Tm, and only the DFT relaxation tells the two apart. There Tm is trivalent, with its 4f electrons held in the core, so their levels are left out of the gap.", "check_against_measurements": "This method missed its check: for six elements, differences between mean shifts were 0.32 V off, where 0.25 was allowed and predicting no change gives 0.44. That supports a large change's direction, and not its size. The other quantities are unchecked. No measured shift was compared for B. No measured shift was compared for Tm.", "limits": "There is no silicon channel, gate metal or fixed charge, and the layer was put at the interface by hand. The potentials have no explicit long-range electrostatics. PET-MAD's energies favour large dipoles more than r²SCAN's do, so it probably exaggerates differences between layers. The slab's free faces can set its gap. The melt's height is fixed by an assumed volume for each oxide, which the added thickness mostly repeats.", "note": "This is one small glass. Its step scatters from glass to glass by 0.6 to 1.2 V, depending on the layer, so only the mean of many is a prediction. A state's shares are as our DFT code divides it among the atoms, and another division would give other shares.", "caution": "Some of these results are doubtful; see the notes after them.", "zero_of_the_shifts": "The blank only adds HfO₂ to HfO₂, which should shift nothing, yet its vacuum step lies 0.26 ± 0.05 V from that of the stack with no layer, for an unknown cause. So the zero of these shifts is unsure by about that much, and those from the blank were mostly more negative than the measured ones. This layer's mean shift is negative from the blank and positive from the stack with no layer, so the calculation doesn't show which way it moves a threshold.", "threshold_shift_of_all_cells_V": {"mean": -0.228, "standard_error": 0.086, "cells": 127, "mean_from_the_stack_with_no_layer": 0.036}, "r2SCAN": {"vacuum_step_hafnia_less_silica_eV": -1.117, "slab_gap_eV": 3.918, "highest_filled_state_shares": {"O": 0.92, "Si": 0.0, "Hf": 0.07, "B": 0.0, "Tm": 0.0}, "lowest_empty_state_shares": {"O": 0.48, "Si": 0.0, "Hf": 0.52, "B": 0.0, "Tm": 0.0}, "threshold_shift_V": -0.403, "largest_force_left_eV_per_angstrom": 0.139, "dopants": {"B": {"effective_coordination_number": 2.95, "oxygen_bond_angstrom": 1.367, "share_of_its_oxygens_on_Si": 0.24, "share_of_its_oxygens_on_Hf": 0.76}, "Tm": {"effective_coordination_number": 4.48, "oxygen_bond_angstrom": 2.158, "share_of_its_oxygens_on_Si": 0.4, "share_of_its_oxygens_on_Hf": 0.7}}, "Si_O_Si_bridges": 44, "oxygens_on_one_Si": 8, "O_O_bonds": 0}, "structure_from_the_learned_potentials": {"cell_angstrom": [10.5, 10.5, 29.0], "elements": "O Si O Si O O O Si O O Si Si O O Si Si O Si O Si O O O O O O Si O O Si Si O Si O O O O O O O O O Si O Si Si Si Si O O O O O O O O Si Si O O O O Si Si O O Si O O O O Si O O Hf O Hf O O O O O O O Hf Hf O Hf O O O O O O O O O O O Hf O Hf O O O Hf Hf O Hf O Hf O O O O Hf O O O O O Hf Hf Hf O Hf O Hf O O O O O Hf Hf O Hf Hf Hf O Hf O Hf O O O B O O O O O B B Tm Tm B O O O B O O B", "tags": "10011010111001110001011000111001110010000001100101111000100010110011111012112111111111122212211122222221211122212221212122211111222121122221112211111111111111111111", "positions_angstrom": [[6.291, 1.474, 12.236], [8.084, 5.656, 6.603], [2.458, 1.23, 7.799], [1.14, 2.126, 10.865], [4.063, 6.15, 9.946], [4.621, 7.228, 5.508], [2.16, 2.971, 9.923], [8.967, 0.831, 7.187], [3.978, 7.49, 12.265], [5.683, 8.257, 10.454], [4.155, 4.201, 12.852], [7.81, 8.662, 6.804], [7.625, 8.585, 8.438], [8.22, 6.759, 10.582], [3.186, 6.438, 11.286], [6.602, 9.215, 9.545], [8.011, 5.58, 8.231], [2.859, 3.557, 5.77], [8.404, 7.239, 6.276], [8.088, 6.712, 12.192], [5.014, 1.647, 7.246], [8.718, 8.056, 12.791], [10.056, 2.262, 10.578], [6.356, 9.006, 6.172], [0.539, 3.223, 7.968], [4.599, 8.04, 7.971], [6.138, 2.662, 11.142], [9.617, 4.654, 10.397], [6.011, 9.383, 12.773], [5.016, 5.669, 5.922], [3.93, 6.607, 8.398], [7.354, 10.18, 10.63], [1.239, 7.38, 9.228], [2.965, 5.102, 12.172], [9.648, 1.973, 6.239], [4.716, 5.544, 7.5], [1.327, 0.556, 10.382], [10.43, 6.488, 8.955], [6.643, 5.344, 5.838], [5.637, 10.237, 8.761], [2.336, 6.854, 8.155], [2.965, 3.714, 7.381], [6.07, 1.26, 8.393], [7.551, 3.403, 10.992], [4.847, 8.788, 11.765], [10.417, 3.417, 6.449], [4.815, 8.59, 6.442], [9.511, 9.41, 12.476], [9.85, 0.458, 8.482], [9.837, 9.559, 10.9], [8.453, 0.068, 12.944], [3.754, 2.924, 13.724], [1.791, 7.104, 10.755], [3.967, 4.629, 5.175], [7.546, 1.38, 7.745], [0.984, 8.976, 9.047], [7.006, 0.029, 12.192], [3.644, 0.997, 6.657], [3.87, 9.921, 6.227], [9.304, 4.615, 6.218], [5.033, 3.704, 11.597], [1.226, 3.705, 5.466], [9.034, 5.862, 9.491], [9.116, 3.388, 11.257], [8.76, 9.914, 6.399], [3.258, 1.998, 5.41], [0.145, 10.182, 9.647], [2.299, 0.245, 14.667], [5.785, 2.185, 9.658], [10.048, 2.016, 14.96], [1.558, 2.093, 12.389], [2.073, 2.758, 8.334], [9.054, 5.545, 12.824], [3.299, 9.217, 22.003], [3.066, 2.014, 15.285], [8.388, 7.984, 20.104], [1.547, 8.103, 22.289], [9.268, 2.915, 12.821], [10.455, 8.221, 18.648], [10.147, 9.942, 16.373], [10.109, 4.284, 14.532], [3.585, 7.142, 17.95], [1.477, 2.71, 20.248], [1.521, 5.446, 19.57], [9.122, 1.113, 16.624], [0.133, 3.779, 16.588], [8.662, 2.486, 20.12], [10.298, 0.19, 23.391], [8.546, 4.288, 23.818], [5.045, 4.287, 23.825], [0.428, 9.436, 13.272], [8.549, 1.482, 23.766], [1.549, 9.542, 23.815], [1.636, 7.963, 20.167], [0.212, 2.079, 17.716], [8.503, 5.403, 19.521], [10.296, 9.218, 22.002], [8.546, 9.54, 23.817], [5.047, 6.73, 23.768], [3.298, 5.437, 23.394], [10.294, 1.44, 21.807], [3.299, 0.187, 23.394], [1.544, 6.732, 23.76], [1.118, 10.205, 19.459], [1.543, 1.483, 23.764], [7.35, 0.872, 19.934], [10.32, 6.345, 19.667], [8.606, 3.116, 16.89], [6.797, 0.188, 23.394], [3.3, 3.968, 22.003], [8.545, 2.852, 22.292], [4.538, 1.601, 16.444], [6.793, 3.969, 22.004], [3.299, 1.441, 21.812], [5.048, 9.538, 23.821], [0.205, 1.474, 19.663], [6.792, 6.691, 21.812], [8.863, 7.448, 16.764], [6.795, 9.219, 22.002], [7.403, 0.076, 16.5], [10.297, 6.69, 21.807], [8.546, 8.103, 22.291], [6.796, 5.437, 23.396], [8.405, 8.84, 18.283], [10.398, 5.698, 17.241], [3.389, 6.324, 19.724], [4.998, 7.745, 20.234], [6.993, 6.54, 16.322], [1.55, 4.29, 23.817], [3.298, 6.691, 21.81], [5.05, 1.481, 23.77], [1.952, 3.405, 16.059], [8.548, 6.729, 23.761], [1.019, 9.118, 15.333], [6.513, 6.552, 19.661], [10.298, 3.966, 22.002], [5.047, 8.101, 22.292], [1.549, 2.852, 22.29], [10.298, 5.438, 23.391], [4.551, 9.193, 17.147], [5.646, 0.26, 17.378], [8.958, 0.318, 18.72], [5.046, 2.85, 22.294], [6.796, 1.443, 21.81], [5.04, 5.187, 19.812], [6.759, 7.68, 17.964], [10.06, 6.797, 16.427], [6.432, 5.181, 17.549], [8.217, 5.558, 15.059], [4.988, 5.166, 13.843], [6.574, 6.435, 12.634], [3.812, 9.967, 11.538], [9.094, 5.22, 14.139], [9.832, 2.973, 14.031], [2.145, 0.093, 12.529], [7.504, 3.737, 18.534], [5.779, 6.274, 13.758], [5.839, 7.096, 14.829], [2.374, 8.613, 16.582], [0.276, 7.221, 15.377], [3.525, 8.295, 17.235], [6.256, 1.916, 18.741], [6.588, 9.852, 19.023], [0.946, 8.884, 19.393]]}, "structure_after_r2SCAN": {"cell_angstrom": [10.5, 10.5, 29.0], "elements": "O Si O Si O O O Si O O Si Si O O Si Si O Si O Si O O O O O O Si O O Si Si O Si O O O O O O O O O Si O Si Si Si Si O O O O O O O O Si Si O O O O Si Si O O Si O O O O Si O O Hf O Hf O O O O O O O Hf Hf O Hf O O O O O O O O O O O Hf O Hf O O O Hf Hf O Hf O Hf O O O O Hf O O O O O Hf Hf Hf O Hf O Hf O O O O O Hf Hf O Hf Hf Hf O Hf O Hf O O O B O O O O O B B Tm Tm B O O O B O O B", "tags": "10011010111001110001011000111001110010000001100101111000100010110011111012112111111111122212211122222221211122212221212122211111222121122221112211111111111111111111", "positions_angstrom": [[6.241, 1.459, 12.216], [8.084, 5.656, 6.603], [2.458, 1.23, 7.799], [1.194, 2.16, 10.867], [4.072, 6.158, 9.944], [4.621, 7.228, 5.508], [2.188, 3.015, 9.91], [8.967, 0.831, 7.187], [3.99, 7.511, 12.248], [5.679, 8.276, 10.446], [4.221, 4.288, 12.878], [7.81, 8.662, 6.804], [7.625, 8.585, 8.438], [8.244, 6.811, 10.586], [3.197, 6.454, 11.283], [6.611, 9.223, 9.544], [8.011, 5.58, 8.231], [2.859, 3.557, 5.77], [8.404, 7.239, 6.276], [8.13, 6.802, 12.2], [5.014, 1.647, 7.246], [8.813, 8.127, 12.79], [10.104, 2.296, 10.617], [6.356, 9.006, 6.172], [0.539, 3.223, 7.968], [4.599, 8.04, 7.971], [6.155, 2.674, 11.147], [9.6, 4.681, 10.411], [6.029, 9.387, 12.761], [5.016, 5.669, 5.922], [3.93, 6.607, 8.398], [7.386, 10.176, 10.625], [1.239, 7.38, 9.229], [2.994, 5.125, 12.182], [9.648, 1.973, 6.239], [4.716, 5.544, 7.5], [1.387, 0.602, 10.358], [10.43, 6.488, 8.955], [6.643, 5.344, 5.838], [5.637, 10.237, 8.761], [2.336, 6.854, 8.155], [2.965, 3.714, 7.381], [6.07, 1.26, 8.393], [7.603, 3.343, 11.051], [4.854, 8.81, 11.759], [10.417, 3.417, 6.449], [4.815, 8.59, 6.442], [9.562, 9.522, 12.551], [9.85, 0.458, 8.482], [9.934, 9.658, 10.979], [8.434, 0.135, 12.953], [3.824, 3.033, 13.789], [1.793, 7.101, 10.754], [3.967, 4.629, 5.175], [7.546, 1.38, 7.745], [0.984, 8.976, 9.047], [7.008, 0.042, 12.179], [3.644, 0.997, 6.657], [3.87, 9.921, 6.227], [9.304, 4.615, 6.218], [5.099, 3.756, 11.634], [1.226, 3.705, 5.466], [9.028, 5.884, 9.498], [9.164, 3.416, 11.303], [8.76, 9.914, 6.399], [3.258, 1.998, 5.41], [0.19, 10.217, 9.659], [2.312, 0.511, 14.78], [5.805, 2.206, 9.654], [9.981, 2.192, 15.065], [1.638, 2.165, 12.379], [2.073, 2.758, 8.334], [9.046, 5.607, 12.853], [3.388, 9.686, 22.175], [3.077, 2.288, 15.402], [8.467, 8.482, 20.258], [1.636, 8.572, 22.46], [9.392, 3.039, 12.873], [10.539, 8.648, 18.838], [10.084, 10.284, 16.638], [10.075, 4.456, 14.64], [3.576, 7.598, 18.121], [1.557, 3.161, 20.408], [1.645, 5.917, 19.795], [9.124, 1.543, 16.823], [0.17, 4.17, 16.729], [8.714, 2.926, 20.276], [10.387, 0.659, 23.563], [8.635, 4.757, 23.989], [5.134, 4.756, 23.997], [0.409, 9.646, 13.452], [8.638, 1.951, 23.938], [1.638, 10.011, 23.987], [1.73, 8.437, 20.346], [0.297, 2.49, 17.852], [8.534, 5.887, 19.639], [10.386, 9.686, 22.174], [8.635, 10.008, 23.989], [5.136, 7.199, 23.94], [3.388, 5.906, 23.565], [10.383, 1.909, 21.978], [3.388, 0.656, 23.566], [1.633, 7.2, 23.932], [1.144, 10.666, 19.645], [1.632, 1.952, 23.936], [7.404, 1.303, 20.09], [10.428, 6.78, 19.832], [8.668, 3.524, 17.1], [6.886, 0.657, 23.565], [3.389, 4.437, 22.174], [8.635, 3.321, 22.463], [4.512, 1.951, 16.617], [6.882, 4.438, 22.176], [3.388, 1.91, 21.983], [5.137, 10.007, 23.992], [0.258, 1.952, 19.828], [6.881, 7.16, 21.983], [9.006, 7.801, 16.944], [6.884, 9.688, 22.173], [7.419, 0.48, 16.666], [10.386, 7.159, 21.979], [8.635, 8.572, 22.463], [6.885, 5.906, 23.567], [8.535, 9.285, 18.351], [10.529, 6.062, 17.456], [3.537, 6.762, 19.88], [5.057, 8.22, 20.402], [7.103, 6.94, 16.343], [1.639, 4.758, 23.989], [3.388, 7.16, 21.982], [5.14, 1.95, 23.942], [1.917, 3.711, 16.044], [8.638, 7.198, 23.933], [1.015, 9.535, 15.605], [6.684, 7.176, 19.875], [10.387, 4.435, 22.174], [5.136, 8.57, 22.464], [1.638, 3.321, 22.462], [10.387, 5.906, 23.562], [4.626, 9.562, 17.236], [5.675, 0.654, 17.563], [9.004, 0.764, 18.89], [5.135, 3.319, 22.466], [6.885, 1.912, 21.982], [5.308, 5.687, 19.787], [6.891, 8.043, 18.058], [10.198, 7.16, 16.632], [6.546, 5.402, 17.224], [8.484, 6.088, 15.13], [5.028, 5.298, 13.841], [6.615, 6.556, 12.643], [3.815, 9.995, 11.575], [9.165, 5.462, 14.2], [9.838, 3.149, 14.126], [2.193, 0.183, 12.64], [7.401, 4.248, 18.685], [5.824, 6.405, 13.775], [5.887, 7.258, 14.818], [2.316, 9.248, 16.998], [0.486, 7.598, 15.635], [3.522, 8.785, 17.454], [6.275, 2.328, 18.916], [6.671, 10.257, 19.167], [1.021, 9.341, 19.573]]}, "notes_on_the_results": {"known_limit": "Where our DFT code holds a lanthanide's 4f shell in the core, it uses pslibrary's PAW files with an added f projector. That projector was set by agreement with VASP, so a repeat in VASP isn't wholly independent. "}, "run_times": ["melt and quench of 2 cells with the learned potential PET-MAD, 64 runs (164 atoms): 2,099 to 4,952 s each on 4 vCPUs (AMD EPYC, Intel Xeon).", "r²SCAN relaxation in our DFT code, 128 runs (164 atoms): 104 to 811 s each on 16 vCPUs (AMD EPYC, Intel Xeon).", "HSE06 single point in our DFT code, 4 runs (164 atoms): 453 to 1,046 s each on 16 vCPUs (AMD EPYC, Intel Xeon)."]}